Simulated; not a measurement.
{"formula": "Mn4Pd5Au", "space_group": "C2/m", "property": "orbital make-up of the electronic states", "method": {"name": "r²SCAN, with Löwdin's projections of the states", "program": "our DFT code", "known_error": "In our tests on 61 crystals, our DFT code and VASP agreed within 0.05 eV on a centre and 1 point on a share nine times in ten, but another choice of orbitals often changes a share by 10 to 60% of itself, and typically moves a centre by 0.1 eV, or by 0.3 for an early metal's d and 0.7 for a metal's p."}, "notes": ["Our DFT code projects the states on free atoms' orbitals, made orthogonal by Löwdin's method, and our own script averages over energy, so counts and shares are approximate.", "A shell's centre is the mean energy of the middle 80% of its filled states, over all its element's atoms, and its marks are the means around their 10% and 90% points. Its count includes its share of the bonds, so a formally empty shell has one too.", "Energies are from the Fermi level, and states are counted down to −12 eV. A shell may have gaps between its marks, so its centre is a mean and needn't be a level. Weight in a distant band can pull a mark far out, and the centre too.", "Densities of states are of both spins, and are converged to about 5%, except beside narrow peaks and in dips. Those at the Fermi level are averaged over about 0.1 eV, so beside a steep edge they take in its tail.", "These states are calculated without spin–orbit coupling, which would split Au 5d.", "The remaining notes are on the crystal's structure and ground state.", "r²SCAN can give a metal moments that are too large, or that the real one lacks, and can choose the wrong order.", "r²SCAN's large moments on Mn made several metals' volumes over 5% too large in our tests."], "caution": "Some of these results are doubtful; see the notes after them.", "structure": {"cell": {"a": 14.159, "b": 4.009, "c": 5.479, "beta": 104.45}, "sites": [["Mn", "4i", 0.2013, 0, 0.6095], ["Mn", "4i", 0.4022, 0, 0.1732], ["Pd", "2a", 0, 0, 0], ["Pd", "4i", 0.2046, 0, 0.1124], ["Pd", "4i", 0.3938, 0, 0.6749], ["Au", "2c", 0, 0, 0.5]], "relaxed_in": "r²SCAN", "starting_structure": "a calculated one from the Alexandria database"}, "values": {"filled_shells": {"Mn 3d": {"electrons_per_atom": 5.4, "centre_eV": -3.4, "lower_mark_eV": -5.1, "upper_mark_eV": -1.6}, "Pd 4d": {"electrons_per_atom": 9.4, "centre_eV": -3.04, "lower_mark_eV": -5.0, "upper_mark_eV": -1.3}, "Au 5d": {"electrons_per_atom": 9.7, "centre_eV": -5.06, "lower_mark_eV": -6.0, "upper_mark_eV": -2.5}}, "states_at_the_fermi_level_per_eV_per_atom": 0.18, "mean_states_per_eV_per_atom_in_ranges_from_the_fermi_level": {"−1.5 to 0 eV": 0.7, "−0.3 to 0 eV": 0.26, "0 to 0.3 eV": 0.18, "0 to 1.5 eV": 0.47}, "shares_at_the_fermi_level_percent": {"Pd 4d": 24, "Mn 3d": 23, "Au 5d": 2, "the rest": 51}, "states_at_the_fermi_level_per_eV_per_atom_of_its_element": {"Mn 3d": 0.1, "Pd 4d": 0.085, "Au 5d": 0.033}}, "ground_state": {"method": "r²SCAN", "program": "our DFT code", "energy_above_hull_meV_per_atom": 15, "magnetic_order": "antiferromagnetic"}, "notes_on_the_results": {"notes": ["Within 1.5 eV of the Fermi level the density of states, per eV and atom and averaged over about 0.1 eV, is highest (1.50) at the lower end of that range. Within 1.5 eV of the Fermi level it is lowest (0.14) at +0.40 eV.", "The rest of the states lies in shells that aren't named, such as most elements' outer s, or in no orbital, as between the atoms. At the Fermi level it is so large that the named shells are a poor description. Most metals' empty p shells aren't projected on, so their neighbours' counts and shares take in part of that weight."]}, "run_times": {"this_property": ["Our DFT code, r²SCAN single point with density of states (20 atoms, 189 k-points, 960-point k-mesh for the density of states, spin-polarised): 2.1 min on 16 vCPUs (AMD EPYC)."]}}